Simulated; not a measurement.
{"material": "amorphous SiO₂/largely crystalline HfO₂ with an oxide layer of 75% Pr and 25% Sc", "family": "dipole layers between amorphous silica and largely crystalline hafnia", "design": {"dopant": "Pr", "codopant": "Sc", "share": 25}, "added_cations_1e14_per_cm2": {"Pr": 5.44, "Sc": 1.81}, "method": "Learned potentials made this structure. NEP89 quenched the two films, and PET-MAD relaxed them, and then, with every mass set to 25 u, melted the middle of the stack at 5000 K, held it at 3200 K for 4.5 ps, cooled it to 1400 K in 9 ps and then to 100 K, and relaxed it. r²SCAN in our DFT code at 500 eV (PAW, Γ point, dipole correction) then relaxed it for up to 12 steps, towards 0.12 eV/Å. Atoms tagged 0 stayed where the potentials put them, and those tagged 2 moved as one body. The undoped stacks' and crystalline oxides' values were calculated beforehand in our DFT code, with the same PAW files. A threshold shift is the vacuum step of a blank, which is the same stack with a layer of HfO₂, less this stack's. The learned potential is poor for open 4f shells, so it melted La in place of Pr, and only the DFT relaxation tells the two apart. There Pr is trivalent, with its 4f electrons held in the core, so their levels are left out of the gap.", "check_against_measurements": "This method missed its check: for six elements, differences between mean shifts were 0.32 V off, where 0.25 was allowed and predicting no change gives 0.44. That supports a large change's direction, and not its size. The other quantities are unchecked. No measured shift was compared for Pr. Measured with Sc alone, in other stacks: −0.05 V for a whole film of its oxide, with fixed charge taken out (Adachi et al., ECS Transactions 11(4), 157, 2007).", "limits": "There is no silicon channel, gate metal or fixed charge, and the layer was put at the interface by hand. The potentials have no explicit long-range electrostatics. PET-MAD's energies favour large dipoles more than r²SCAN's do, so it probably exaggerates differences between layers. The slab's free faces can set its gap. The melt's height is fixed by an assumed volume for each oxide, which the added thickness mostly repeats.", "note": "This is one small glass. Its step scatters from glass to glass by 0.6 to 1.2 V, depending on the layer, so only the mean of many is a prediction. A state's shares are as our DFT code divides it among the atoms, and another division would give other shares.", "caution": "Some of these results are doubtful; see the notes after them.", "zero_of_the_shifts": "The blank only adds HfO₂ to HfO₂, which should shift nothing, yet its vacuum step lies 0.26 ± 0.05 V from that of the stack with no layer, for an unknown cause. So the zero of these shifts is unsure by about that much, and those from the blank were mostly more negative than the measured ones.", "threshold_shift_of_all_cells_V": {"mean": -0.651, "standard_error": 0.072, "cells": 128, "mean_from_the_stack_with_no_layer": -0.387}, "r2SCAN": {"vacuum_step_hafnia_less_silica_eV": -1.812, "slab_gap_eV": 3.701, "highest_filled_state_shares": {"O": 0.96, "Si": 0.02, "Hf": 0.0, "Pr": 0.01, "Sc": 0.01}, "lowest_empty_state_shares": {"O": 0.4, "Si": 0.0, "Hf": 0.6, "Pr": 0.0, "Sc": 0.0}, "threshold_shift_V": 0.844, "largest_force_left_eV_per_angstrom": 0.055, "dopants": {"Pr": {"effective_coordination_number": 5.61, "oxygen_bond_angstrom": 2.444, "share_of_its_oxygens_on_Si": 0.55, "share_of_its_oxygens_on_Hf": 0.45}, "Sc": {"effective_coordination_number": 4.59, "oxygen_bond_angstrom": 2.05, "share_of_its_oxygens_on_Si": 0.4, "share_of_its_oxygens_on_Hf": 0.5}}, "Si_O_Si_bridges": 40, "oxygens_on_one_Si": 15, "O_O_bonds": 0}, "structure_from_the_learned_potentials": {"cell_angstrom": [10.5, 10.5, 30.0], "elements": "O O O Si O O Si O O Si Si Si O O Si Si O Si O Si O Si Si Si O O Si O Si O O O Si Si O O Si O O Si O O Si O O O O O O O O O O Si O Si Si O O Si O O O O O O O O Si O O O O Hf Hf O O O O O O O O Hf Hf O O Hf O O O Hf O O O O Hf Hf O O O O Hf O Hf O O O Hf O Hf Hf O O O O O Hf Hf Hf O O O Hf Hf O O Hf O Hf O O O Hf O Hf O O O O Hf O Hf O O Pr Sc Pr Pr Pr O O Pr O O O O Pr O Sc O O O O", "tags": "01101111001111000100001000001101110101111011110100001100111001111000101021211221222121121211111111222211122221221211122112212211122222112112221111111111111111111111", "positions_angstrom": [[9.99, 1.163, 5.689], [7.151, 1.011, 11.536], [8.223, 9.369, 14.364], [6.334, 0.602, 7.478], [10.231, 8.207, 9.658], [7.224, 1.532, 15.112], [1.219, 0.354, 16.209], [0.747, 9.708, 11.517], [8.33, 4.993, 8.181], [7.31, 4.896, 9.445], [10.443, 1.923, 9.647], [4.2, 8.839, 10.045], [8.791, 8.71, 11.847], [10.318, 3.15, 10.735], [10.016, 8.405, 8.069], [2.273, 7.023, 7.299], [2.165, 5.665, 6.4], [10.479, 6.406, 13.47], [5.89, 4.426, 8.765], [10.462, 2.546, 6.478], [2.137, 4.033, 8.47], [7.879, 7.685, 6.255], [3.625, 3.466, 11.703], [8.198, 4.75, 6.564], [9.816, 9.944, 7.568], [5.176, 10.099, 6.926], [4.969, 8.501, 7.148], [7.59, 0.715, 6.46], [8.104, 8.206, 13.25], [7.338, 5.842, 10.665], [8.616, 7.689, 7.693], [4.396, 2.11, 11.342], [0.724, 4.125, 11.639], [10.247, 8.466, 11.227], [2.608, 6.528, 8.824], [0.027, 4.853, 12.926], [9.007, 10.452, 6.243], [3.415, 5.854, 16.965], [3.69, 4.607, 10.512], [7.629, 1.337, 10.024], [2.947, 0.169, 12.034], [3.49, 7.952, 6.704], [5.092, 4.442, 14.375], [0.457, 7.344, 12.189], [9.228, 0.919, 9.949], [5.198, 0.386, 13.383], [8.546, 9.016, 5.492], [2.066, 3.309, 12.122], [6.987, 0.029, 8.843], [0.841, 7.789, 7.348], [8.214, 6.169, 5.721], [1.482, 3.083, 6.117], [3.928, 7.742, 11.184], [4.584, 0.577, 11.903], [6.249, 7.796, 6.41], [5.566, 3.624, 7.366], [2.431, 5.145, 9.603], [8.929, 6.873, 13.807], [1.388, 1.244, 10.0], [2.477, 4.132, 6.885], [10.492, 2.224, 8.06], [7.589, 2.977, 9.769], [5.047, 10.065, 10.724], [2.744, 9.528, 9.649], [4.478, 4.208, 12.851], [5.664, 2.043, 7.678], [4.088, 3.887, 6.738], [4.992, 8.235, 8.737], [1.959, 10.448, 10.732], [6.736, 4.058, 6.317], [1.204, 5.296, 10.626], [9.41, 3.754, 6.134], [3.557, 0.366, 22.495], [8.833, 0.347, 20.45], [2.144, 5.623, 22.98], [5.066, 0.332, 18.706], [2.344, 9.106, 20.857], [8.765, 2.125, 24.459], [8.767, 9.12, 24.46], [2.787, 5.593, 20.768], [1.029, 0.374, 22.694], [6.28, 3.875, 22.695], [0.707, 9.124, 24.506], [6.681, 5.643, 18.945], [10.061, 0.373, 24.087], [10.14, 5.668, 20.533], [2.509, 7.613, 18.737], [2.145, 9.123, 22.98], [7.802, 3.802, 18.785], [8.766, 5.625, 24.462], [10.131, 9.279, 20.315], [9.194, 3.902, 20.294], [7.668, 2.136, 20.86], [7.577, 0.341, 18.872], [7.628, 5.635, 20.786], [5.218, 4.249, 19.33], [3.618, 7.46, 20.387], [6.338, 2.064, 19.196], [8.808, 7.368, 22.502], [3.515, 9.121, 24.453], [8.809, 0.369, 22.503], [0.707, 2.124, 24.507], [1.173, 9.044, 18.986], [5.281, 7.063, 19.323], [9.123, 7.354, 20.322], [6.281, 0.376, 22.694], [3.556, 3.87, 22.496], [1.028, 3.873, 22.692], [4.808, 7.373, 24.081], [5.869, 2.537, 17.316], [7.397, 9.124, 22.987], [2.143, 2.124, 22.979], [7.604, 9.064, 20.829], [5.955, 2.124, 24.508], [6.131, 5.461, 16.976], [7.791, 7.442, 18.726], [10.13, 1.851, 20.112], [4.808, 0.372, 24.08], [10.061, 3.873, 24.086], [1.17, 2.193, 18.793], [2.306, 2.182, 20.802], [1.03, 7.373, 22.693], [6.282, 7.375, 22.696], [3.595, 3.745, 20.416], [4.808, 3.873, 24.08], [5.955, 5.623, 24.508], [10.354, 7.49, 18.554], [6.27, 9.059, 19.1], [9.439, 5.684, 16.575], [7.395, 2.124, 22.986], [3.514, 2.122, 24.45], [3.516, 5.625, 24.451], [0.708, 5.622, 24.506], [10.061, 7.372, 24.086], [2.166, 0.36, 18.967], [4.741, 7.115, 16.224], [3.558, 7.369, 22.495], [5.938, 8.653, 17.097], [4.274, 3.518, 15.384], [8.806, 3.872, 22.503], [7.396, 5.624, 22.988], [5.955, 9.126, 24.507], [3.684, 0.355, 20.337], [0.908, 6.889, 14.681], [0.832, 10.411, 14.703], [9.077, 7.79, 16.492], [7.274, 0.535, 13.485], [5.028, 0.418, 16.098], [2.178, 8.885, 13.836], [1.108, 5.669, 17.753], [2.831, 0.585, 16.237], [0.079, 3.883, 18.753], [5.493, 6.35, 11.972], [4.843, 6.073, 14.483], [2.762, 3.506, 18.503], [6.572, 7.937, 13.006], [6.678, 4.262, 14.288], [7.798, 3.574, 16.096], [4.843, 9.174, 20.557], [4.4, 4.084, 17.272], [3.838, 8.593, 15.319], [0.641, 9.545, 17.093], [0.541, 1.657, 16.964], [4.855, 2.05, 20.576]]}, "structure_after_r2SCAN": {"cell_angstrom": [10.5, 10.5, 30.0], "elements": "O O O Si O O Si O O Si Si Si O O Si Si O Si O Si O Si Si Si O O Si O Si O O O Si Si O O Si O O Si O O Si O O O O O O O O O O Si O Si Si O O Si O O O O O O O O Si O O O O Hf Hf O O O O O O O O Hf Hf O O Hf O O O Hf O O O O Hf Hf O O O O Hf O Hf O O O Hf O Hf Hf O O O O O Hf Hf Hf O O O Hf Hf O O Hf O Hf O O O Hf O Hf O O O O Hf O Hf O O Pr Sc Pr Pr Pr O O Pr O O O O Pr O Sc O O O O", "tags": "01101111001111000100001000001101110101111011110100001100111001111000101021211221222121121211111111222211122221221211122112212211122222112112221111111111111111111111", "positions_angstrom": [[9.99, 1.163, 5.689], [7.062, 1.021, 11.49], [8.034, 9.111, 14.348], [6.334, 0.602, 7.478], [10.212, 8.161, 9.65], [7.232, 1.266, 15.058], [0.82, 0.224, 15.839], [0.749, 9.671, 11.459], [8.33, 4.993, 8.181], [7.31, 4.896, 9.445], [10.429, 1.929, 9.648], [4.142, 8.796, 10.018], [8.762, 8.767, 11.829], [10.34, 3.148, 10.749], [10.016, 8.405, 8.069], [2.273, 7.023, 7.299], [2.165, 5.665, 6.4], [10.35, 6.366, 13.428], [5.89, 4.426, 8.765], [10.462, 2.546, 6.478], [2.137, 4.033, 8.47], [7.879, 7.685, 6.255], [3.667, 3.379, 11.548], [8.198, 4.75, 6.564], [9.816, 9.944, 7.568], [5.176, 10.099, 6.926], [4.969, 8.501, 7.148], [7.59, 0.715, 6.46], [7.952, 8.095, 13.092], [7.32, 5.862, 10.648], [8.616, 7.689, 7.693], [4.306, 1.978, 11.114], [0.768, 4.109, 11.641], [10.205, 8.461, 11.208], [2.608, 6.528, 8.824], [0.073, 4.818, 12.94], [9.007, 10.452, 6.243], [3.229, 5.682, 16.54], [3.696, 4.589, 10.432], [7.609, 1.35, 10.007], [2.929, 0.108, 12.005], [3.49, 7.952, 6.704], [5.194, 4.239, 14.128], [0.381, 7.332, 12.19], [9.212, 0.93, 9.963], [5.167, 0.397, 13.325], [8.546, 9.016, 5.492], [2.137, 3.32, 12.099], [6.987, 0.029, 8.843], [0.841, 7.789, 7.348], [8.214, 6.169, 5.721], [1.482, 3.083, 6.117], [3.765, 7.686, 11.104], [4.575, 0.52, 11.83], [6.249, 7.796, 6.41], [5.566, 3.624, 7.366], [2.414, 5.15, 9.587], [8.75, 6.725, 13.591], [1.373, 1.247, 9.995], [2.477, 4.132, 6.885], [10.492, 2.224, 8.06], [7.611, 2.994, 9.756], [5.044, 9.952, 10.724], [2.74, 9.558, 9.573], [4.729, 4.013, 12.566], [5.664, 2.043, 7.678], [4.088, 3.887, 6.738], [4.992, 8.235, 8.737], [1.951, 10.436, 10.68], [6.736, 4.058, 6.317], [1.216, 5.302, 10.64], [9.41, 3.754, 6.134], [3.324, 0.185, 22.136], [8.606, 0.17, 20.097], [1.912, 5.442, 22.621], [4.821, 0.133, 18.367], [2.09, 8.926, 20.486], [8.533, 1.943, 24.1], [8.535, 8.939, 24.102], [2.554, 5.424, 20.411], [0.797, 0.192, 22.335], [6.048, 3.693, 22.336], [0.475, 8.943, 24.147], [6.462, 5.474, 18.619], [9.828, 0.191, 23.728], [9.905, 5.491, 20.26], [2.324, 7.487, 18.326], [1.913, 8.942, 22.621], [7.583, 3.618, 18.466], [8.534, 5.443, 24.103], [9.898, 9.109, 19.942], [8.98, 3.729, 19.964], [7.431, 1.948, 20.519], [7.339, 0.159, 18.535], [7.408, 5.456, 20.449], [5.003, 4.087, 19.016], [3.372, 7.285, 20.008], [6.088, 1.87, 18.863], [8.576, 7.186, 22.143], [3.283, 8.94, 24.094], [8.576, 0.187, 22.144], [0.474, 1.943, 24.148], [0.938, 8.878, 18.61], [5.065, 6.885, 19.006], [8.92, 7.168, 19.979], [6.049, 0.194, 22.335], [3.323, 3.689, 22.138], [0.795, 3.692, 22.333], [4.576, 7.192, 23.722], [5.616, 2.334, 17.015], [7.164, 8.943, 22.628], [1.911, 1.943, 22.62], [7.376, 8.884, 20.484], [5.722, 1.942, 24.149], [5.936, 5.288, 16.682], [7.593, 7.261, 18.378], [9.892, 1.673, 19.76], [4.576, 0.191, 23.721], [9.828, 3.691, 23.727], [0.951, 2.054, 18.482], [2.061, 2.01, 20.439], [0.798, 7.191, 22.334], [6.049, 7.193, 22.337], [3.364, 3.58, 20.05], [4.576, 3.692, 23.722], [5.723, 5.442, 24.15], [10.183, 7.273, 18.23], [6.047, 8.882, 18.785], [9.286, 5.395, 16.245], [7.163, 1.943, 22.627], [3.281, 1.94, 24.091], [3.283, 5.443, 24.092], [0.476, 5.441, 24.147], [9.828, 7.191, 23.727], [1.949, 0.196, 18.567], [4.604, 6.94, 15.881], [3.325, 7.188, 22.136], [5.744, 8.499, 16.788], [4.208, 3.363, 15.028], [8.573, 3.69, 22.144], [7.164, 5.443, 22.629], [5.723, 8.944, 24.149], [3.438, 0.17, 19.969], [0.626, 6.937, 14.72], [0.274, 10.39, 14.367], [8.891, 7.634, 16.19], [7.284, 0.395, 13.408], [4.824, 0.173, 15.796], [1.95, 8.982, 13.728], [0.921, 5.504, 17.305], [2.454, 0.141, 15.662], [-0.112, 3.747, 18.456], [5.36, 6.277, 11.794], [4.912, 5.876, 14.188], [2.56, 3.336, 18.136], [6.439, 7.955, 12.723], [6.763, 4.029, 14.164], [7.835, 3.361, 15.977], [4.594, 8.993, 20.22], [4.221, 3.919, 16.916], [3.808, 8.415, 14.912], [0.242, 9.449, 16.784], [0.342, 1.577, 16.629], [4.595, 1.867, 20.225]]}, "notes_on_the_results": {"known_limit": "Where our DFT code holds a lanthanide's 4f shell in the core, it uses pslibrary's PAW files with an added f projector. That projector was set by agreement with VASP, so a repeat in VASP isn't wholly independent. "}, "run_times": ["melt and quench of 2 cells with the learned potential PET-MAD, 64 runs (164 atoms): 2,229 to 6,141 s each on 4 vCPUs (AMD EPYC, Intel Xeon).", "r²SCAN relaxation in our DFT code, 128 runs (164 atoms): 141 to 1,591 s each on 16 vCPUs (AMD EPYC, Intel Xeon).", "HSE06 single point in our DFT code, 4 runs (164 atoms): 401 to 1,098 s each on 16 vCPUs (AMD EPYC, Intel Xeon)."]}